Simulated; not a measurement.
{"formula": "La6ZnSi2", "space_group": "Immm", "property": "electric field gradients and quadrupole couplings", "method": {"name": "r²SCAN", "program": "dft", "known_error": "In our tests on 74 crystals, 83 quadrupole couplings of various elements lay typically 10% from the measured ones, and within 25% four times in five, though small ones can be far off."}, "notes": ["The gradients are for atoms at rest. Vzz is the tensor's principal value of largest size. A coupling is the size of eQVzz/h, for the isotope's tabulated quadrupole moment Q (Stone, IAEA, INDC(NDS)-0833, 2021). A site's number counts its element's sites in the structure's order."], "caution": "Some of these results are doubtful; see the notes after them.", "values": {"sites": {"La1": {"Vzz_1e21_V_per_m2": 15.6, "asymmetry": 0.63, "Vzz_axis": "along a", "isotope": "139La", "quadrupole_coupling_size_MHz": 77.8, "highest_NQR_line_MHz": 16.0}, "La2": {"Vzz_1e21_V_per_m2": 6.2, "asymmetry": 0.93, "Vzz_axis": "along b", "isotope": "139La", "quadrupole_coupling_size_MHz": 30.9, "highest_NQR_line_MHz": 6.0}, "La3": {"Vzz_1e21_V_per_m2": -13.7, "asymmetry": 0.02, "Vzz_axis": "towards a neighbouring Si", "isotope": "139La", "quadrupole_coupling_size_MHz": 68.0, "highest_NQR_line_MHz": 14.6}, "Zn1": {"Vzz_1e21_V_per_m2": 1.64, "asymmetry": 0.42, "isotope": "67Zn", "quadrupole_coupling_size_MHz": 4.85, "highest_NQR_line_MHz": 1.41}, "Zn2": {"Vzz_1e21_V_per_m2": 0.89, "asymmetry": 0.1, "isotope": "67Zn", "quadrupole_coupling_size_MHz": 2.62, "highest_NQR_line_MHz": 0.786}, "Si1": {"Vzz_1e21_V_per_m2": 3.91, "asymmetry": 0.05}, "Si2": {"Vzz_1e21_V_per_m2": -1.64, "asymmetry": 0.46}}}, "structure": {"cell": {"a": 10.034, "b": 10.367, "c": 10.523}, "sites": [["La", "8l", 0, 0.199, 0.2503], ["La", "8m", 0.2914, 0, 0.3275], ["La", "8n", 0.2624, 0.1725, 0], ["Zn", "2a", 0, 0, 0], ["Zn", "2c", 0.5, 0.5, 0], ["Si", "4g", 0, 0.3667, 0], ["Si", "4j", 0.5, 0, 0.113]], "relaxed_in": "r²SCAN", "starting_structure": "a calculated one from the Alexandria database"}, "ground_state": {"method": "r²SCAN", "program": "dft", "energy_above_hull_meV_per_atom": 30, "magnetic_order": "none"}, "notes_on_the_results": {"notes": ["At Zn1, Zn2, Si1 and Si2, a coarser mesh of k-points may change the gradient by up to a quarter, or by 0.04 × 10²¹ V/m² where it is small.", "Where the asymmetry is near 1, Vzz's sign and axis say little."]}, "run_times": {"this_property": ["r²SCAN single point with electric field gradients, 2 runs (18 atoms): 19 s (192 k-points) and 31 s (7×7×7 k-mesh) on 16 vCPUs (AMD EPYC)."]}}